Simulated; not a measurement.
{"material": "amorphous SiO₂/largely crystalline HfO₂ with an oxide layer of 50% Gd and 50% Sm", "family": "dipole layers between amorphous silica and largely crystalline hafnia", "design": {"dopant": "Sm", "codopant": "Gd", "share": 50}, "added_cations_1e14_per_cm2": {"Gd": 3.63, "Sm": 3.63}, "method": "Learned potentials made this structure. NEP89 quenched the two films, and PET-MAD relaxed them, and then, with every mass set to 25 u, melted the middle of the stack at 5000 K, held it at 3200 K for 4.5 ps, cooled it to 1400 K in 9 ps and then to 100 K, and relaxed it. r²SCAN in VASP at 420 eV (PAW, Γ point, dipole correction) then relaxed it for up to 12 steps, towards 0.12 eV/Å. Atoms tagged 0 stayed where the potentials put them, and those tagged 2 moved as one body. A threshold shift is the vacuum step of a blank, which is the same stack with a layer of HfO₂, less this stack's. The learned potential is poor for open 4f shells, so it melted Y in place of Gd, and only the DFT relaxation tells the two apart. There Gd is trivalent, with its 4f electrons held in the core, so their levels are left out of the gap. The learned potential is poor for open 4f shells, so it melted Y in place of Sm, and only the DFT relaxation tells the two apart. There Sm is trivalent, with its 4f electrons held in the core, so their levels are left out of the gap. Our DFT code has no PAW file of Eu, Gd or Yb with 4f in the core, so VASP calculated these cells. The undoped ones are our DFT code's.", "check_against_measurements": "This method missed its check: for six elements, differences between mean shifts were 0.32 V off, where 0.25 was allowed and predicting no change gives 0.44. That supports a large change's direction, and not its size. The other quantities are unchecked. Measured with Gd alone, in other stacks: about −0.35 V from a cap of unknown dose, though +0.11 V without the gate's silicon overlayer (Caraveo-Frescas et al., Applied Physics Letters, 2012). No measured shift was compared for Sm.", "limits": "There is no silicon channel, gate metal or fixed charge, and the layer was put at the interface by hand. The potentials have no explicit long-range electrostatics. PET-MAD's energies favour large dipoles more than r²SCAN's do, so it probably exaggerates differences between layers. The slab's free faces can set its gap. The melt's height is fixed by an assumed volume for each oxide, which the added thickness mostly repeats.", "note": "This is one small glass. Its step scatters from glass to glass by 0.6 to 1.2 V, depending on the layer, so only the mean of many is a prediction. A state's shares are of its weight inside VASP's PAW spheres, and another division would give other shares.", "caution": "Some of these results are doubtful; see the notes after them.", "zero_of_the_shifts": "The blank only adds HfO₂ to HfO₂, which should shift nothing, yet its vacuum step lies 0.26 ± 0.05 V from that of the stack with no layer, for an unknown cause. So the zero of these shifts is unsure by about that much, and those from the blank were mostly more negative than the measured ones.", "threshold_shift_of_all_cells_V": {"mean": -0.564, "standard_error": 0.083, "cells": 127, "mean_from_the_stack_with_no_layer": -0.296}, "r2SCAN": {"vacuum_step_hafnia_less_silica_eV": -0.826, "slab_gap_eV": 4.227, "highest_filled_state_shares": {"O": 0.93, "Si": 0.0, "Hf": 0.07, "Gd": 0.0, "Sm": 0.0}, "lowest_empty_state_shares": {"O": 0.19, "Si": 0.02, "Hf": 0.7, "Gd": 0.05, "Sm": 0.04}, "threshold_shift_V": -0.818, "largest_force_left_eV_per_angstrom": 0.345, "dopants": {"Gd": {"effective_coordination_number": 5.17, "oxygen_bond_angstrom": 2.292, "share_of_its_oxygens_on_Si": 0.68, "share_of_its_oxygens_on_Hf": 0.42}, "Sm": {"effective_coordination_number": 5.76, "oxygen_bond_angstrom": 2.339, "share_of_its_oxygens_on_Si": 0.27, "share_of_its_oxygens_on_Hf": 0.77}}, "Si_O_Si_bridges": 41, "oxygens_on_one_Si": 14, "O_O_bonds": 0}, "structure_from_the_learned_potentials": {"cell_angstrom": [10.5, 10.5, 29.0], "elements": "O Si Si O O Si Si O O Si O O Si O O O O O Si O O O O O O O O O Si O O Si O O O Si Si O O O Si O O O Si O O Si O O Si Si Si O Si O O O O Si O O Si Si Si O Si Si O O O O O O Hf O Hf Hf O O O O Hf Hf O Hf O O O O O O Hf Hf O O Hf Hf O O Hf O O Hf Hf O O O O Hf Hf O O Hf O O Hf O O O O O Hf O O Hf O Hf O Hf O O O O Hf O O O Hf O O O O Hf O O O Gd O O O O Gd O O Sm Sm Sm O Sm Gd O O Gd", "tags": "01110100000101101000111101010101000000001111011110100011100101011101100111221122212122111222121122112212222111121121112212121211122222121122112111111111111111111111", "positions_angstrom": [[0.079, 10.281, 7.594], [8.395, 3.52, 11.492], [6.932, 6.563, 9.86], [0.919, 3.48, 9.746], [1.404, 2.57, 7.39], [6.886, 3.73, 8.93], [5.028, 10.358, 6.959], [2.867, 2.865, 5.28], [10.083, 4.404, 7.614], [9.795, 4.608, 6.003], [2.537, 8.238, 8.363], [8.24, 3.679, 9.858], [1.362, 2.436, 5.769], [9.218, 0.368, 16.102], [3.906, 4.754, 15.19], [9.0, 10.304, 5.435], [8.522, 6.835, 10.073], [5.268, 10.115, 8.538], [1.043, 3.939, 8.19], [8.203, 4.44, 5.651], [8.215, 9.451, 9.135], [6.152, 5.913, 11.152], [4.178, 2.398, 14.291], [1.532, 1.395, 11.306], [4.459, 1.349, 6.655], [3.819, 8.367, 14.009], [0.972, 0.906, 5.379], [6.236, 8.025, 9.643], [0.024, 10.211, 5.957], [4.65, 1.45, 11.772], [4.045, 9.175, 6.426], [6.019, 1.749, 11.05], [6.815, 3.069, 7.434], [0.403, 8.743, 5.436], [2.076, 5.134, 7.796], [9.358, 0.05, 8.647], [3.682, 5.298, 8.017], [0.218, 3.483, 5.242], [10.279, 6.094, 5.553], [7.656, 1.917, 5.316], [9.857, 7.535, 10.659], [0.743, 6.646, 10.186], [8.637, 4.892, 12.303], [2.197, 9.229, 12.287], [0.621, 7.326, 6.176], [3.952, 5.339, 9.674], [7.205, 2.502, 11.959], [6.589, 9.627, 9.45], [6.618, 0.272, 10.595], [2.228, 7.192, 5.965], [0.359, 2.119, 10.564], [4.264, 2.882, 6.126], [7.805, 0.562, 6.18], [8.265, 0.832, 7.726], [2.994, 7.86, 12.676], [5.835, 2.816, 9.785], [6.686, 5.377, 8.741], [6.435, 10.212, 6.176], [4.238, 3.925, 7.384], [4.525, 5.693, 11.204], [4.31, 6.599, 7.264], [0.065, 8.852, 9.867], [3.308, 7.849, 6.974], [3.612, 3.873, 13.804], [1.092, 7.836, 9.018], [9.906, 1.127, 9.718], [7.058, 3.302, 5.864], [8.042, 9.796, 15.55], [3.918, 7.161, 11.553], [5.545, 3.432, 5.247], [0.199, 7.421, 7.76], [9.919, 2.864, 11.71], [6.505, 3.767, 16.515], [1.786, 1.661, 17.724], [4.135, 3.714, 22.232], [0.253, 3.716, 23.707], [3.215, 0.373, 18.389], [3.148, 8.767, 15.807], [5.551, 5.469, 21.749], [3.021, 5.464, 21.944], [2.695, 0.212, 23.755], [4.395, 3.715, 20.15], [6.799, 1.963, 23.333], [0.427, 5.843, 16.143], [8.272, 5.464, 21.944], [6.8, 8.962, 23.333], [9.729, 2.011, 17.963], [8.734, 8.866, 14.422], [4.376, 5.262, 18.07], [7.944, 7.212, 23.756], [5.504, 3.717, 23.704], [5.548, 1.966, 21.747], [5.584, 2.089, 19.64], [1.55, 8.961, 23.334], [4.423, 0.415, 19.989], [9.661, 3.717, 20.085], [1.55, 5.462, 23.335], [4.136, 7.214, 22.234], [6.788, 0.199, 15.16], [6.88, 3.722, 19.705], [1.55, 1.963, 23.332], [0.254, 0.216, 23.706], [1.627, 3.716, 19.508], [9.387, 3.714, 22.232], [9.386, 7.215, 22.233], [0.253, 7.218, 23.709], [0.299, 1.967, 21.749], [4.401, 2.135, 17.942], [1.672, 7.178, 19.927], [0.46, 5.441, 19.64], [3.235, 7.056, 18.509], [3.022, 8.963, 21.944], [4.257, 7.405, 16.725], [5.49, 5.535, 16.203], [7.945, 0.212, 23.755], [9.122, 6.831, 16.127], [5.628, 5.333, 19.683], [9.54, 7.138, 19.967], [2.694, 7.21, 23.757], [3.021, 1.965, 21.943], [6.968, 6.119, 18.23], [8.271, 8.964, 21.944], [8.615, 7.307, 17.963], [2.696, 3.713, 23.758], [4.473, 7.036, 20.048], [9.385, 0.214, 22.231], [1.777, 5.799, 17.837], [0.491, 2.043, 19.626], [1.639, 0.265, 19.819], [4.135, 0.214, 22.232], [5.503, 0.218, 23.705], [0.301, 5.468, 21.75], [8.272, 1.965, 21.943], [5.503, 7.217, 23.708], [0.718, 8.95, 19.711], [0.3, 8.967, 21.748], [7.71, 9.08, 17.07], [2.063, 3.583, 13.392], [6.8, 5.462, 23.334], [5.55, 8.967, 21.75], [1.38, 7.69, 15.673], [2.472, 8.94, 18.119], [7.946, 3.712, 23.757], [8.707, 0.218, 18.158], [9.744, 5.415, 17.975], [1.559, 0.051, 14.729], [10.288, 5.524, 14.294], [2.893, 0.878, 12.79], [9.724, 7.651, 12.239], [0.966, 3.827, 16.201], [9.96, 8.966, 18.179], [9.545, 0.285, 20.028], [0.66, 4.996, 12.449], [6.499, 6.344, 14.829], [7.054, 1.328, 18.372], [8.352, 6.567, 13.886], [8.207, 3.725, 18.095], [2.743, 3.752, 17.616], [4.219, 4.644, 12.43], [5.498, 1.683, 15.946], [0.501, 8.715, 13.84], [1.808, 6.819, 13.052], [3.986, 10.466, 16.508], [0.552, 1.666, 15.937]]}, "structure_after_r2SCAN": {"cell_angstrom": [10.5, 10.5, 29.0], "elements": "O Si Si O O Si Si O O Si O O Si O O O O O Si O O O O O O O O O Si O O Si O O O Si Si O O O Si O O O Si O O Si O O Si Si Si O Si O O O O Si O O Si Si Si O Si Si O O O O O O Hf O Hf Hf O O O O Hf Hf O Hf O O O O O O Hf Hf O O Hf Hf O O Hf O O Hf Hf O O O O Hf Hf O O Hf O O Hf O O O O O Hf O O Hf O Hf O Hf O O O O Hf O O O Hf O O O O Hf O O O Gd O O O O Gd O O Sm Sm Sm O Sm Gd O O Gd", "tags": "01110100000101101000111101010101000000001111011110100011100101011101100111221122212122111222121122112212222111121121112212121211122222121122112111111111111111111111", "positions_angstrom": [[0.079, 10.281, 7.594], [8.301, 3.508, 11.456], [6.836, 6.532, 9.754], [0.861, 3.542, 9.75], [1.404, 2.57, 7.39], [6.796, 3.683, 8.925], [5.028, 10.358, 6.959], [2.867, 2.865, 5.28], [10.083, 4.404, 7.614], [9.795, 4.608, 6.003], [2.537, 8.238, 8.363], [8.155, 3.676, 9.828], [1.362, 2.436, 5.769], [8.729, 0.72, 15.685], [3.507, 4.994, 15.004], [9.0, 10.304, 5.435], [8.448, 6.749, 9.743], [5.268, 10.115, 8.538], [1.043, 3.939, 8.19], [8.203, 4.44, 5.651], [8.179, 9.44, 9.126], [6.096, 5.993, 11.135], [3.671, 2.603, 14.092], [1.498, 1.519, 11.317], [4.459, 1.349, 6.655], [3.444, 8.906, 13.685], [0.972, 0.906, 5.379], [6.185, 8.014, 9.585], [0.024, 10.211, 5.957], [4.64, 1.404, 11.788], [4.045, 9.175, 6.426], [5.988, 1.693, 11.049], [6.815, 3.069, 7.434], [0.403, 8.743, 5.436], [2.076, 5.134, 7.796], [9.358, 0.05, 8.647], [3.682, 5.298, 8.017], [0.218, 3.483, 5.242], [10.279, 6.094, 5.553], [7.656, 1.917, 5.316], [9.586, 7.743, 10.35], [0.577, 6.846, 10.181], [8.466, 4.903, 12.231], [1.919, 9.27, 11.754], [0.621, 7.326, 6.176], [3.912, 5.406, 9.656], [7.153, 2.468, 11.947], [6.554, 9.61, 9.448], [6.608, 0.222, 10.615], [2.228, 7.192, 5.965], [0.301, 2.175, 10.562], [4.264, 2.882, 6.126], [7.805, 0.562, 6.18], [8.265, 0.832, 7.726], [2.802, 8.072, 12.399], [5.779, 2.73, 9.765], [6.505, 5.307, 8.719], [6.435, 10.212, 6.176], [4.238, 3.925, 7.384], [4.437, 5.832, 11.167], [4.31, 6.599, 7.264], [-0.053, 9.027, 9.651], [3.308, 7.849, 6.974], [3.226, 4.108, 13.627], [1.066, 7.949, 8.998], [9.87, 1.171, 9.7], [7.058, 3.302, 5.864], [7.636, 10.055, 15.152], [3.905, 7.336, 11.466], [5.545, 3.432, 5.247], [0.199, 7.421, 7.76], [9.816, 2.889, 11.68], [6.13, 4.188, 16.069], [1.388, 1.957, 17.237], [3.726, 4.057, 21.812], [-0.156, 4.06, 23.286], [2.814, 0.72, 18.022], [2.679, 9.17, 15.518], [5.142, 5.812, 21.329], [2.612, 5.807, 21.524], [2.286, 0.556, 23.334], [4.001, 4.051, 19.757], [6.39, 2.306, 22.912], [-0.053, 6.203, 15.806], [7.863, 5.808, 21.524], [6.391, 9.306, 22.912], [9.361, 2.255, 17.56], [8.401, 9.093, 14.116], [3.95, 5.61, 17.706], [7.535, 7.556, 23.336], [5.095, 4.06, 23.284], [5.139, 2.31, 21.327], [5.189, 2.44, 19.247], [1.141, 9.305, 22.914], [4.021, 0.761, 19.608], [9.27, 4.043, 19.68], [1.141, 5.806, 22.915], [3.727, 7.557, 21.813], [6.34, 0.339, 14.667], [6.456, 4.07, 19.226], [1.14, 2.306, 22.912], [-0.155, 0.56, 23.286], [1.207, 4.026, 19.055], [8.978, 4.057, 21.812], [8.977, 7.559, 21.812], [-0.156, 7.562, 23.288], [-0.11, 2.311, 21.329], [4.0, 2.463, 17.599], [1.247, 7.516, 19.518], [0.097, 5.762, 19.262], [2.806, 7.379, 18.108], [2.613, 9.306, 21.524], [3.815, 7.735, 16.346], [5.106, 5.957, 15.908], [7.536, 0.556, 23.335], [8.519, 6.97, 15.791], [5.203, 5.674, 19.292], [9.113, 7.531, 19.599], [2.285, 7.554, 23.337], [2.612, 2.309, 21.523], [6.492, 6.51, 17.822], [7.862, 9.308, 21.524], [8.172, 7.646, 17.619], [2.287, 4.056, 23.338], [4.033, 7.366, 19.65], [8.976, 0.558, 21.811], [1.349, 6.117, 17.44], [0.084, 2.38, 19.222], [1.214, 0.62, 19.405], [3.726, 0.558, 21.811], [5.094, 0.561, 23.285], [-0.108, 5.812, 21.33], [7.863, 2.308, 21.522], [5.094, 7.56, 23.288], [0.301, 9.285, 19.301], [-0.109, 9.31, 21.328], [7.31, 9.392, 16.693], [1.675, 3.988, 13.232], [6.391, 5.806, 22.914], [5.141, 9.31, 21.329], [0.993, 7.969, 15.448], [2.068, 9.288, 17.752], [7.537, 4.056, 23.337], [8.295, 0.53, 17.768], [9.351, 5.86, 17.678], [1.266, 0.11, 14.503], [10.027, 6.342, 13.871], [2.854, 0.705, 12.694], [9.234, 7.995, 11.863], [0.286, 4.188, 15.768], [9.56, 9.294, 17.754], [9.116, 0.6, 19.626], [0.386, 5.314, 12.15], [5.834, 6.774, 14.368], [6.637, 1.654, 17.914], [7.798, 6.85, 13.477], [7.862, 4.073, 17.598], [2.346, 4.073, 17.053], [4.027, 4.777, 12.328], [5.228, 1.964, 15.632], [0.143, 8.746, 13.502], [1.712, 6.986, 12.852], [3.638, 10.774, 16.206], [0.126, 1.923, 15.461]]}, "notes_on_the_results": {"known_limit": "Where our DFT code holds a lanthanide's 4f shell in the core, it uses pslibrary's PAW files with an added f projector. That projector was set by agreement with VASP, so a repeat in VASP isn't wholly independent. "}, "run_times": ["melt and quench of 2 cells with the learned potential PET-MAD, 64 runs (164 atoms): 3,923 to 6,856 s each on 4 vCPUs (AMD EPYC).", "r²SCAN relaxation in VASP, 127 runs (164 atoms): 1,276 to 7,498 s each on 16 vCPUs (AMD EPYC, Intel Xeon).", "HSE06 single point in VASP, 4 runs (164 atoms): 1,474 to 2,266 s each on 16 vCPUs (AMD EPYC)."]}